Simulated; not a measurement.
{"formula": "BiFe2Cl8", "space_group": "C2/m", "property": "altermagnetism and spin splitting", "method": {"name": "r²SCAN+U+rVV10 (U = 2.5 eV on Fe)", "program": "dft", "known_error": "Its classing of a given order agreed with a second analysis for all 137 antiferromagnets in our tests, so it is as sure as the calculated order and structure."}, "notes": ["The values leave out spin–orbit coupling.", "The remaining notes are on the crystal's structure and ground state.", "In our tests on five chlorides and bromides, the gap in r²SCAN with a U was up to 1.5 eV too narrow.", "r²SCAN+U+rVV10 can choose the wrong magnetic order, or give one to a crystal that really has none."], "structure": {"cell": {"a": 13.069, "b": 7.358, "c": 6.304, "beta": 96.91}, "sites": [["Bi", "2a", 0, 0, 0], ["Fe", "4i", 0.1917, 0, 0.629], ["Cl", "4i", 0.1812, 0, 0.2637], ["Cl", "4i", 0.3533, 0, 0.7586], ["Cl", "8j", 0.0929, 0.2309, 0.7468]], "relaxed_in": "r²SCAN+U+rVV10 (U = 2.5 eV on Fe)", "starting_structure": "a calculated one from the Alexandria database"}, "values": {"is_altermagnet": false, "largest_spin_moment_within_a_sphere_μB": 3.65}, "ground_state": {"method": "r²SCAN+U+rVV10", "program": "dft", "energy_above_hull_meV_per_atom": 119, "magnetic_order": "antiferromagnetic"}, "notes_on_the_results": {"notes": ["In the calculated order, spins are parallel out to 4.37 Å, and opposed in all of the Fe–Fe pairs at 5.08 Å and in all at 6.00 Å. The real crystal's pattern can be another.", "It isn't an altermagnet, since a translation takes one spin's atoms to the other's, which makes the two spins' bands the same at every k-point. None of the orders that were searched is one."]}}